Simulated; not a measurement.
{"film": "Mo", "face": "Mo(110)", "precursor": "MoOCl3", "co_reactants": ["chd"], "abbreviations": {"chd": "1,3-cyclohexadiene, C6H8", "C6H6": "benzene, C6H6"}, "about": "A calculated cycle of thermal atomic layer deposition (ALD), in growth on one face of the film itself, so it says nothing of nucleation on another material. Its values are calculated, and use a measurement only where they say so. The precursor and the process may never have been tried, and volatility wasn't calculated. * marks an adsorbed species, (g) a gas and (s) a solid. Formulas show which atoms are joined, and no multiple bonds.", "caveat": "In rev-vdW-DF2's tests of this slab with Cl, CO and an adatom, a finer k-mesh than the energies' moved an energy of adsorption by up to 0.03 eV (1.5%), a wider cell (where the site was the same) by 0.02 eV (0.8%), and more held layers by 0.02 eV (0.9%), where the percentages are of those energies' mean size. ", "series": ["Thermal ALD on Mo(110) with chd, in which the metal's precursor changes", "Thermal ALD on Mo(110) from MoOCl3, in which the co-reactant changes", "Thermal ALD from MoOCl3 and chd, in which the film or its face changes"], "conditions": "MoOCl3 at 10 Pa for 2 s, then chd at 100 Pa for 10 s, each followed by 5 s in vacuum. Single MoOCl3 units are in equilibrium with larger molecules, which are taken to land as such units with no barrier.", "method": {"slab": "The slab was cut from the crystal at rev-vdW-DF2's lattice (a = 3.149 Å), and is 6.7 Å thick, with its lowest 50% of atoms held.", "dft": "Plane-wave PAW DFT in our DFT code. Each adsorbed fragment and each step was calculated alone on a slab about 11 to 14 Å wide. Learned potentials proposed poses and paths, and rev-vdW-DF2 gave the structures and the adsorbates' harmonic vibrations. r²SCAN+rVV10, optB88-vdW and RPBE are single points on those. optB88-vdW is close kin to rev-vdW-DF2, so their agreement shows little. RPBE has no dispersion, and can leave a molecule unbound on those structures, which acts as a false barrier to its landing, so its kinetics means little for bulky precursors.", "network": "The steps were listed by rule: the loss of each ligand, the scissions of small fragments, chosen transfers of H and of ligands, and the ways to volatile products. A step outside that list may be faster. A metal complex or silane that any of our cycles doses is taken only in the pose in which it lands, even where a step makes it on the face. Some have a form that is lower by 0.2 to about 2 eV, so such a step can be far too slow. A larger ligand breaks down only by the one or two routes that a rough search with the learned potential PET-MAD found easiest, and takes H in one order. That choice matters: for one Ru precursor, adding other cycles' carbon fragments cut the growth 7 to 600 times, and the precursor's own deposition thousands of times.", "rates": "Harmonic transition-state theory, on the adsorbates' own modes less a saddle's lowest, with those under 50 cm⁻¹ raised to that, and ideal gases with their full entropy. There's no tunnelling, and equivalent paths count once. Diffusion and a molecule's landing in its adsorbed state are assumed to have no barrier. An atom joins or leaves a solid, with no barrier, as a bare adatom. On a flat face a lone one usually lies well above the solid, so the last ligand may leave more easily at a real step or island. A metal atom can also do so with one of the face's O, as at a kink, and in a further run with one halogen. Either can give etching, which may or may not be real. Where DFT's layers of a compound film's own elements, or of Al or Zn, gather into islands, atoms also pass straight between those and the solids, which can speed etching as well as growth, though a step's values are a lone adatom's. Other atoms first have to leave theirs.", "simulation": "Our own mean-field rate equations, with 15 sites a nm² and nothing fitted to measurements, ran from the clean face for up to 100 cycles. Residues can go on building up for thousands, so even a growth that isn't marked as still changing may later fall, or stop. By-products never return, one with a metal, Si or B but no C or H leaves no faster than its vapour pressure in that functional allows (where it isn't also a reactant, and the calculated solids and 100 Pa of O2 can make it up; RPBE's is often many powers of ten above the others', and can give false etching), and the face keeps its structure. In a cycle, residues stay on top and block the face, and a solid that their chemical potentials favour is only noted. The precursor was also run by itself, on the steps that all its cycles on this face share, and once more with its metal's carbides, nitrides, oxides and phosphides free to grow and one atomic layer of the film within reach. Any carbon of its own can also become graphite, with no barrier, in a third such run, and in no other. In those three its own O, and its N except on a nitride, are crowded as its other fragments are. No other solid has a surface of its own, so the model can miss the growth of an oxide that ends a real window. The cycles ended sooner only where they repeated exactly, or were very slow to integrate. Any others are marked as still changing if their deposit varied by over 5% plus 0.005 atoms a nm² in the last 30, unless they swing. A swing's mean can depend on the time steps. Bare foreign adatoms that are under 1e-20 a site name no solid, unless the face also holds islands of them, or bare carbon chains.", "crowding": "A fragment's binding weakens as in DFT's layers of it, or of one with the same two or more atoms other than H, and steeply beyond the densest, which a small cell can make too sharp for a large ligand. Any other, and NH3, is raised by the layer's spreading pressure times its van der Waals footprint, and if it's volatile by at most its binding. Any attraction in DFT's layers is left out, unless single atoms gather into islands. A gas with a calculated vapour pressure counts as volatile above 1e-4 Pa, a sharp switch that can itself start or stop the growth. Only this cycle's own layers lend their curves, so another cycle on this face may crowd the same fragment differently. A molecule that may lie on top of the layer takes almost no room, so one that evaporates slowly can pile up past a layer. A metal complex's saddle is raised as its reactants are, and any other by the mean of its two sides. There are no hydrogen bonds between unlike species, so NH3 and H2O are hindered too much. In 5678 of our rev-vdW-DF2 calculations of a fragment or a saddle in a layer of another, made after this rule was chosen, the mean rise was 0.52 eV, and 0.80 eV by this rule, whose mean error was 0.50 eV (77% of the rises' mean size). 40% of those layers were of O, CO, Cl or F, and 75% on pure metals. A full layer can jam, since a step's products need their whole size in it, which can give a false lack of growth. Growth can be very sensitive to those sizes: making one residue 7% smaller cut one cycle's a hundredfold, and giving fragments that differ only in H their own sizes, in place of one, moved some onsets by over 200 K, in several functionals alike. The model also assumes that H crowds only H, that bare metal atoms crowd only each other, that a co-reactant's own O, N, halogen, Si, B, Al or Zn species crowd only each other (but for O beside a halide or oxide precursor), and that all the rest crowd each other. In DFT's layers those groups do crowd each other. The assumption stands in for a real layer's defects and for reactions on top of it, so the groups' amounts can add up to more than a real face holds. One further run has a single group. Where a layer was calculated in two cells, and its lone fragment binds more strongly in the wider one than in the narrower, that gain is left out, as is any smaller repulsion."}, "checks_against_measurements": ["This model missed our pass mark against published processes (70% of each outcome right, and temperatures within 50 K, better than guessing their median and 75% in order). So did an earlier version, whose cases guided its changes. It ran at its own doses, on flat faces, and is fitted to no case, but wasn't built blind to any. Growth counted, self-limited or not, at any temperature that the paper tried, unless one foreign solid stayed favoured. The figures are rev-vdW-DF2's. Its new cases are too few for a pass. Of 6 processes that grew the metal, it grew it in 3, but all of those are just old cases with one more dose. In 6 that grew an oxide or a nitride, it grew no metal, but nothing else either. For 7 precursors, its temperatures of decomposition were a mean 219 K from the published ones (42% of the absolute temperature; +162 K with its sign), or 120 K (23%; +40 K) if their carbon can become graphite, against 85 K for guessing their median. Many of the published ones are only upper bounds, and one is disputed. On the old cases, which are no test of the changes, it grew the metal in 19 of the 24 that did (RPBE in 4, and rev-vdW-DF2 in 2 if every adsorbate crowds every other), and wrongly in 3 of the 11 that didn't. It was off by 78 K (16%; +58 K) in 18 lowest reported temperatures of growth, against 47 K for guessing, and by 267 K (50%; +255 K) in 8 of decomposition, or 126 K (24%; +37 K) with graphite, against 86 K. Temperatures outside 50 to 650 °C count as those ends, and without graphite 9 of the 15 precursors didn't decompose below 650 °C. Most of the processes that grew the metal burn the ligands of Ru, Rh or Ir, and none confirms the model's growth from a chloride, or of a silicide or an aluminide.", "Against the tabulated enthalpies of 26 whole reactions of 12 precursors (halides, carbonyls and RuO₄), for each molecule of precursor, the mean absolute error was 1.57 eV (47% of the mean size) in rev-vdW-DF2, 1.59 (47%) in r²SCAN+rVV10, 1.94 (57%) in optB88-vdW and 1.76 (52%) in RPBE. Every one was too far uphill in every method, so the methods' spread doesn't show this error. VASP repeated three of them in all but RPBE, and was a further 0.05 to 0.36 eV uphill (2% to 13% of the error). In rev-vdW-DF2, 93 differences between them of over 0.3 eV (5.1 on average) were 15% off, and 95% had the right sign. So rev-vdW-DF2 missed our pass mark (0.5 eV and 15%). For 3 that burn two precursors' ligands, the mean absolute error was 5.53 eV (8.9% of the mean size) in rev-vdW-DF2, 4.46 (7.1%) in r²SCAN+rVV10, 5.67 (9.1%) in optB88-vdW and 4.88 (7.8%) in RPBE. So rev-vdW-DF2 missed our pass mark (the same).", "Against 15 barriers of small molecules on Ru, Rh, Ir and NiAl, derived from measurements (three are those of functionals that match molecular beams, one of them RPBE), the mean absolute error was 0.41 eV (46% of the mean size) in rev-vdW-DF2, 0.50 (55%) in r²SCAN+rVV10, 0.35 (39%) in optB88-vdW and 0.16 (18%) in RPBE. On average rev-vdW-DF2 put the 7 from the gas 0.56 eV (77%) too low, the 5 splittings on the surface 0.29 eV (31%) too low and the 3 recombinations 0.28 eV (22%) too high. In rev-vdW-DF2, 29 differences between them of over 0.2 eV (0.87 on average) were 58% off, and 86% had the right sign. So rev-vdW-DF2 missed our pass mark (0.2 eV and 25%, with differences under 50% off and 85% right in sign). RPBE met it. Trends between faces are barely tested. No measured case had a halogen, a precursor or a large ligand, or was on Mo or a silicide.", "Against 9 binding energies of H, O and small molecules on Ru, Rh and Ir, derived from measurements, the mean absolute error was 0.33 eV (29% of the mean size) in rev-vdW-DF2, 0.49 (43%) in r²SCAN+rVV10, 0.33 (29%) in optB88-vdW and 0.29 (25%) in RPBE. In rev-vdW-DF2, all of them were too strong. RPBE's error is mostly that of NH₃ and two alkanes, which it binds too weakly or not at all. In rev-vdW-DF2, 7 differences between them of over 0.2 eV (0.61 on average) were 25% off, and 100% had the right sign. So rev-vdW-DF2 missed our pass mark (0.2 eV and 25%, with differences under 50% off and 85% right in sign). Trends between faces are barely tested. No measured case had a halogen, a precursor or a large ligand, or was on Mo or a compound."], "this_network": {"fragments": 97, "steps": {"with a saddle": 155, "with no saddle on their lowest proposed path": 3, "with an estimated top": 6, "dropped, since a fragment of theirs falls apart by itself": 2, "left out for want of a value": 1}, "layers": 11, "left_out": ["MoCl* + H* → Mo* + HCl*"]}, "how_steps_are_given": "Each functional's list is the reaction energy and the barrier (electronic, in eV), and log10 of the rate constant per second at 200, 300 and 400 °C. All are for the bare face, and count from reactants that lie apart, so crowding changes them. A rate is the constant times each reactant's coverage, and a landing's is for one site at its dose's pressure. The bonds and the prefactor are rev-vdW-DF2's, and the prefactor goes with the electronic barrier at 300 °C. The lists of fastest steps rank only scissions, chosen transfers and desorption, and not additions or most other reverse steps, which may be faster.", "cycle": {"simulation": "rev-vdW-DF2's at 375 °C", "outcome": "unlimited growth", "its last cycle's balance for each Mo atom, to two figures, without traces but with side reactions, which an endless supply of gas can make huge": "280000 MoOCl3(g) + 1.6 chd(g) → Mo(s) + 5.4 MoOCl4(g) + 140000 MoCl4(g) + 140000 MoO2Cl2(g) + 0.31 MoCl3(g) + 1.1 MoOCl2(g) + 1.6 C6H6(g) + 1.5 H2(g)", "doubt": "For its gases to leave at 375 °C, the model's crowding has to weaken their binding: MoO2Cl2's by at least 2.5 eV, MoCl4's by at least 3.2 eV, MoOCl4's by at least 3.7 eV, MoOCl2's by at least 2.5 eV and MoCl3's by at least 2.4 eV. On a real face they may stay, or react in another way.", "route": "One closed route along that cycle's net flows, for one unit of Mo. Others run beside it, so its net reaction needn't be the balance. By rev-vdW-DF2's free energies, about 1e-2 Pa of each by-product would stop it, and the model lets none build up. On balance this route takes up no chd.", "net": {"reaction": "6 MoOCl3(g) → Mo(s) + 4 MoOCl4(g) + MoO2Cl2(g)", "electronic energy, and free energy at 200, 300 and 400 °C with each gas at 1 bar, in eV": {"rev-vdW-DF2": [-1.16, 0.78, 1.17, 1.56], "r²SCAN+rVV10": [-0.24, 1.7, 2.09, 2.48], "optB88-vdW": [-0.93, 1.02, 1.4, 1.79], "RPBE": [0.4, 2.34, 2.73, 3.12]}, "agreement": "The functionals agree on the sign at 300 °C, where they differ by up to 1.56 eV, or 84% of its mean size.", "by_other_methods": {"about": "Enthalpy at 298 K, partly from measurement. The gases and the solid's free atoms are in each method, in Gaussians, with rev-vdW-DF2's vibrations. The atoms condense by their elements' measured enthalpies of sublimation (CRC Handbook, 2000), and a compound forms from its elements in rev-vdW-DF2. It has no spin–orbit coupling, whose lowering of a heavy atom would put deposition further downhill. No rate or simulation uses it. Against the tabulated enthalpies of 12 reductions of gaseous halides and oxides by H₂, the mean absolute error was 0.46 eV (20% of the mean size) in ωB97M-V, 0.55 (23%) in ωB97M(2) and 0.35 (15%) in CCSD(T). So ωB97M-V missed our pass mark (0.5 eV and 15%). On the 26 reactions by which the slabs' methods were checked, the mean absolute error was 0.72 eV (21% of the mean size) in ωB97M-V, 0.85 (25%) in ωB97M(2) and 0.32 (9.4%) in CCSD(T). On the 3 that burn ligands, the mean absolute error was 1.68 eV (2.7% of the mean size) in ωB97M-V, 1.68 (2.7%) in ωB97M(2) and 0.32 (2.1%) in CCSD(T) (on the 1 that gave a value). No scored case had Rh or Ir.", "enthalpy_at_25_°C_eV": {"CCSD(T)": -0.01, "ωB97M-V": 0.81, "ωB97M(2)": 0.04}}}, "doses": [{"dose": "MoOCl3", "sum": "6 MoOCl3(g) → Mo(s) + 4 MoOCl4(g) + MoO2Cl2(g)", "steps": [{"step": "MoOCl3(g) → MoOCl3*", "times": "6", "rev-vdW-DF2": [-5.36, 0.0, 3.7, 3.7, 3.7], "r²SCAN+rVV10": [-5.81, 0.0, 3.7, 3.7, 3.7], "optB88-vdW": [-5.28, 0.0, 3.7, 3.7, 3.7], "RPBE": [-3.18, 0.0, 3.7, 3.7, 3.7]}, {"step": "MoOCl3* → MoOCl2* + Cl*, with no saddle by assumption", "note": "Many starts of MoOCl3* fell apart as they relaxed on the learned potential PET-MAD, so the simulation lets it split and rejoin with no saddle, beside any path that has one. DFT didn't test that.", "reaction_energy_eV": {"rev-vdW-DF2": -0.36, "r²SCAN+rVV10": -0.29, "optB88-vdW": -0.4, "RPBE": -0.56}}, {"step": "MoOCl3* + Cl* → MoOCl4*", "times": "5", "rev-vdW-DF2": [1.06, 1.06, 1.4, 3.3, 4.7], "r²SCAN+rVV10": [1.11, 1.11, 0.9, 3.0, 4.4], "optB88-vdW": [1.06, 1.06, 1.3, 3.3, 4.7], "RPBE": [0.89, 0.89, 3.2, 4.9, 6.0], "bonds_at_the_saddle": "Mo–Cl 2.58 Å", "log10_prefactor": 12.7}, {"step": "MoOCl4* → MoCl4* + O*", "note": "In DFT further bonds parted beyond its top.", "rev-vdW-DF2": [-1.16, 0.16, 10.8, 11.0, 11.2], "r²SCAN+rVV10": [-1.18, 0.18, 10.5, 10.8, 11.0], "optB88-vdW": [-1.22, 0.12, 11.1, 11.4, 11.5], "RPBE": [-1.12, 0.12, 11.1, 11.3, 11.5], "bonds_at_the_saddle": "Mo–O 2.56 Å", "log10_prefactor": 12.4}, {"step": "MoOCl4* → MoOCl4(g)", "times": "4", "rev-vdW-DF2": [6.07, 6.07, -46.6, -35.5, -27.7], "r²SCAN+rVV10": [6.79, 6.79, -54.3, -41.8, -33.1], "optB88-vdW": [5.98, 5.98, -45.6, -34.7, -27.0], "RPBE": [3.88, 3.88, -23.3, -16.2, -11.3], "log10_prefactor": 17.9}, {"step": "MoCl4* → MoCl2* + 2 Cl*, with no saddle by assumption", "note": "Many starts of MoCl4* fell apart as they relaxed on the learned potential PET-MAD, so the simulation lets it split and rejoin with no saddle, beside any path that has one. DFT didn't test that.", "reaction_energy_eV": {"rev-vdW-DF2": -0.99, "r²SCAN+rVV10": -0.95, "optB88-vdW": -0.99, "RPBE": -1.17}}, {"step": "MoOCl2* + O* → MoO2Cl2*", "note": "In DFT further bonds parted beyond its top.", "rev-vdW-DF2": [0.33, 0.62, 5.9, 7.1, 7.9], "r²SCAN+rVV10": [0.31, 0.66, 5.4, 6.7, 7.5], "optB88-vdW": [0.39, 0.61, 6.0, 7.1, 7.9], "RPBE": [0.53, 0.61, 6.0, 7.1, 7.9], "bonds_at_the_saddle": "Mo–O 2.79 Å", "log10_prefactor": 12.5}, {"step": "MoO2Cl2* → MoO2Cl2(g)", "rev-vdW-DF2": [4.99, 4.99, -34.5, -25.3, -18.9], "r²SCAN+rVV10": [5.57, 5.57, -40.6, -30.4, -23.3], "optB88-vdW": [4.94, 4.94, -33.9, -24.9, -18.6], "RPBE": [2.88, 2.88, -12.0, -6.7, -3.1], "log10_prefactor": 18.6}, {"step": "MoCl2* → MoCl* + Cl*", "rev-vdW-DF2": [0.04, 0.38, 8.8, 9.5, 10.0], "r²SCAN+rVV10": [-0.01, 0.35, 9.1, 9.8, 10.2], "optB88-vdW": [0.06, 0.4, 8.6, 9.3, 9.9], "RPBE": [0.11, 0.49, 7.7, 8.6, 9.2], "bonds_at_the_saddle": "Mo–Cl 2.88 Å", "log10_prefactor": 12.8}, {"step": "MoCl* → Mo* + Cl*", "rev-vdW-DF2": [-0.3, 0.09, 11.7, 11.9, 12.0], "r²SCAN+rVV10": [-0.32, 0.08, 11.8, 12.0, 12.1], "optB88-vdW": [-0.28, 0.09, 11.7, 11.9, 12.0], "RPBE": [-0.19, 0.14, 11.2, 11.5, 11.6], "bonds_at_the_saddle": "Mo–Cl 2.72 Å", "log10_prefactor": 12.7}, {"step": "Mo* → Mo(s)", "reaction_energy_eV": {"rev-vdW-DF2": -1.12, "r²SCAN+rVV10": -1.18, "optB88-vdW": -1.03, "RPBE": -0.99}}]}]}, "competing_reactions": {"fastest_steps_of_each_reactant_and_ligand": {"MoOCl3*": [{"step": "MoOCl3* → MoOCl2* + Cl*, with no saddle by assumption", "values": "as above"}, {"step": "MoOCl3* → MoOCl2* + Cl*", "rev-vdW-DF2": [-0.36, 0.2, 10.3, 10.6, 10.9], "r²SCAN+rVV10": [-0.29, 0.24, 9.9, 10.3, 10.6], "optB88-vdW": [-0.4, 0.18, 10.5, 10.9, 11.1], "RPBE": [-0.56, 0.17, 10.6, 10.9, 11.1], "bonds_at_the_saddle": "Mo–Cl 3.12 Å", "log10_prefactor": 12.4}, {"step": "MoOCl3* → MoCl3* + O*", "note": "In DFT further bonds parted beyond its top.", "rev-vdW-DF2": [0.12, 0.57, 6.6, 7.6, 8.4], "r²SCAN+rVV10": [0.18, 0.62, 6.0, 7.2, 8.0], "optB88-vdW": [0.08, 0.53, 7.0, 8.0, 8.7], "RPBE": [-0.21, 0.46, 7.8, 8.6, 9.2], "bonds_at_the_saddle": "Mo–O 2.72 Å", "log10_prefactor": 12.6}, {"step": "MoOCl3* → MoOCl3(g)", "rev-vdW-DF2": [5.36, 5.36, -37.1, -27.3, -20.4], "r²SCAN+rVV10": [5.81, 5.81, -41.9, -31.3, -23.8], "optB88-vdW": [5.28, 5.28, -36.2, -26.6, -19.8], "RPBE": [3.18, 3.18, -13.8, -8.1, -4.1], "log10_prefactor": 19.8}], "chd*": [{"step": "chd* → cyclo[CH2CHCHCHCHCH]* + H*", "rev-vdW-DF2": [-0.6, 0.24, 11.7, 12.0, 12.2], "r²SCAN+rVV10": [-0.64, 0.27, 11.3, 11.7, 11.9], "optB88-vdW": [-0.58, 0.27, 11.3, 11.7, 11.9], "RPBE": [-0.53, 0.29, 11.2, 11.5, 11.8], "bonds_at_the_saddle": "C–H 1.52 Å", "log10_prefactor": 14.1}, {"step": "chd* → chd(g)", "rev-vdW-DF2": [2.67, 2.67, -10.8, -5.8, -2.3], "r²SCAN+rVV10": [3.04, 3.04, -14.8, -9.1, -5.1], "optB88-vdW": [2.45, 2.45, -8.4, -3.8, -0.6], "RPBE": [1.0, 1.0, 7.0, 8.9, 10.2], "log10_prefactor": 17.7}]}, "the_precursor_alone": {"about": "One dose and purge of the precursor on the clean face at 400 °C, in rev-vdW-DF2's simulation.", "gases_given_off_less_taken_up_per_nm2": {"MoOCl3(g)": -42000, "MoCl4(g)": 21000, "MoO2Cl2(g)": 21000, "MoOCl4(g)": 1.0, "MoOCl2(g)": 0.3, "MoCl3(g)": 0.089}, "left_on_each_nm2": {"O*": 8.6, "Cl*": 4.0}, "doubt": "For its gases to leave at 400 °C, the model's crowding has to weaken their binding: MoCl4's by at least 3.1 eV, MoO2Cl2's by at least 2.4 eV, MoOCl4's by at least 3.6 eV and MoOCl2's by at least 2.4 eV. On a real face they may stay, or react in another way.", "one_of_its_routes": "MoOCl3(g) → 1/2 MoCl4(g) + 1/2 MoO2Cl2(g)", "steps": [{"step": "MoOCl3(g) → MoOCl3*", "values": "as above"}, {"step": "MoOCl3* → MoOCl2* + Cl*, with no saddle by assumption", "times": "1/2", "values": "as above"}, {"step": "MoOCl3* + Cl* → MoOCl4*", "times": "1/2", "values": "as above"}, {"step": "MoOCl4* → MoCl4* + O*", "times": "1/2", "values": "as above"}, {"step": "MoCl4* → MoCl4(g)", "times": "1/2", "rev-vdW-DF2": [5.74, 5.74, -42.1, -31.6, -24.3], "r²SCAN+rVV10": [5.91, 5.91, -43.9, -33.1, -25.5], "optB88-vdW": [5.64, 5.64, -41.0, -30.7, -23.5], "RPBE": [3.59, 3.59, -19.2, -12.7, -8.2], "log10_prefactor": 18.9}, {"step": "MoOCl2* + O* → MoO2Cl2*", "times": "1/2", "values": "as above"}, {"step": "MoO2Cl2* → MoO2Cl2(g)", "times": "1/2", "values": "as above"}]}, "by_thermodynamics": {"about": "Each reactant's most favourable overall reaction by itself or with the film, whatever its rate, among the calculated solids and this network's gases, by rev-vdW-DF2's free energy at 300 °C.", "MoOCl3": {"reaction": "Mo(s) + MoOCl3(g) → 3/2 MoCl2(s) + 1/2 MoO2(s)", "electronic energy, and free energy at 200, 300 and 400 °C with each gas at 1 bar, in eV": {"rev-vdW-DF2": [-2.56, -1.25, -0.99, -0.74], "r²SCAN+rVV10": [-2.8, -1.49, -1.23, -0.97], "optB88-vdW": [-2.76, -1.45, -1.2, -0.94], "RPBE": [-0.93, 0.38, 0.64, 0.9]}, "agreement": "The functionals disagree on the sign at 300 °C, where they differ by up to 1.87 eV, or 184% of its mean size."}, "chd": {"reaction": "12 Mo(s) + chd(g) → 6 Mo2C(s) + 4 H2(g)", "electronic energy, and free energy at 200, 300 and 400 °C with each gas at 1 bar, in eV": {"rev-vdW-DF2": [-3.73, -6.25, -6.57, -6.91], "r²SCAN+rVV10": [-3.1, -5.63, -5.95, -6.29], "optB88-vdW": [-3.42, -5.94, -6.26, -6.61], "RPBE": [-1.94, -4.47, -4.79, -5.13]}, "agreement": "The functionals agree on the sign at 300 °C, where they differ by up to 1.78 eV, or 30% of its mean size."}}, "decomposition_in_the_gas": {"method": "Single points in Gaussian bases in our DFT code, on PBE0-D3(BJ) structures, for the single steps that a search with the learned potential OrbMol-v2 found likeliest. Saddles have transition-state theory's rates, and bonds that break without one a ceiling, from rejoining at every collision. The rates are for 10 Pa of the vapour in 100 Pa of N2, and are forward ones alone, so less is lost where the products rejoin. Surfaces, chains and routes of several steps aren't counted, and can be far faster. Against 5 measured rates of silanes' and aluminium alkyls' eliminations at high pressure, the rates were off by a mean factor of 18.1 in ωB97M-V, 19.8 in PBE0-D3(BJ) and 86.0 in r²SCAN-D4. As free-energy barriers, in ωB97M-V, 8 differences between them of over 0.2 eV (0.68 on average) were 29% off, and 100% had the right sign. So ωB97M-V missed our pass mark (tenfold, with differences under 50% off and 85% right in sign). No transition metal's rate was checked, nor the slowing at low pressure. These rates aren't in the simulation.", "MoOCl3": {"fastest_at_400_°C": "MoOCl3 → MoOCl2 + Cl", "doubts": ["Some of these results are doubtful; see the notes after them."], "log10 of a ceiling on the calculated channels' forward rate per second at 200, 300 and 400 °C": {"ωB97M-V": [-18.6, -13.0, -9.1], "PBE0-D3(BJ)": [-19.8, -13.9, -9.9], "r²SCAN-D4": [-22.2, -15.8, -11.4], "ωB97M(2)": [-19.8, -13.9, -9.8], "CCSD(T)": [-18.5, -12.8, -9.0]}, "notes_on_the_results": {"doubts": ["The splitting of Mo2O2Cl6 isn't counted as decomposition. In ωB97M-V, 31.3% of the formula units in 10 Pa are single MoOCl3 at 100 °C, and 100% at 400 °C. The total lacks their reactions with each other, and the oligomers' own channels."]}}, "chd": {"fastest_at_400_°C": "chd → cyclo[CH2CHCHCHCHCH] + H", "doubts": ["A molecule with a ring or a multiple bond often falls apart fastest by a shift of hydrogen, a retro-ene step or its ring's opening, which the total lacks."], "log10 of a ceiling on the calculated channels' forward rate per second at 200, 300 and 400 °C": {"ωB97M-V": [-17.9, -11.9, -7.6], "PBE0-D3(BJ)": [-15.8, -10.2, -6.2], "r²SCAN-D4": [-14.8, -9.3, -5.4], "ωB97M(2)": [-18.4, -12.3, -7.9], "CCSD(T)": [-18.5, -12.3, -8.0]}}}}, "simulated_growth": {"about": "Simulated every 25 °C. Growth is the metal's atoms a nm² in the last cycle, and counts from 0.15. It's unlimited, as in chemical vapour deposition, if it's over 30 or if a dose of the precursor by itself still deposits over a quarter as much after 200 to 1,900 s of it, on the shared steps, which lack any traps or routes that this cycle's add. That deposit may then still be changing, by tenfold or more. What one reactant deposits otherwise is named at about that share, and etching is a net loss of the metal. Such rates assume an endless supply of gas. Self-limited growth needn't be saturated, since the cycle may clear the residues that stop a reactant by itself. A window is where growth is self-limited, the metal's share of the deposit is within 9 at.% of the film's, the precursor doesn't go on depositing with its residues, and no foreign solid is named. One is named only if it's favoured at the end of every dose (in unlimited growth, of the precursor's), among the elements and the incomplete set of compounds, nearly all binary, that were calculated. The face also has to hold over one atom a nm² of each of its foreign elements, even if only in whole ligands, so a solid may be favoured within a window too. Of several, the one that gains most for each of its atoms is named, though another may be more stable. Wherever growth passed those tests as self-limited, up to five cycles were also run with the precursor's dose 100 times as long, and likewise with that of any co-reactant with Al or Zn. The precursor's part of a deposit is its metal, and that co-reactant's is all the rest. Unless that part was then under 4.5 atoms a nm², or under 7.5 times the usual growth, whole runs followed with the dose 10 and 100 times as long, and one that swings gives its mean. A rise from one length to the next is steep if each usual dose's length adds over 0.15 atoms a nm², and over a quarter of the usual growth. Growth doesn't count as self-limited where that part passes 45 atoms a nm² (80 for the precursor on a metal, with a co-reactant of Si or B, or with one of Al or Zn where the precursor alone deposits under 0.15) with or after a steep rise, even if it then levels off. Where the hundredfold dose gave under 45, but over 13.5 and over 22.5 times the usual growth, a dose 1,000 times as long was run too, which counts only if its own rise is steep. All those runs start from the clean face, which a longer dose can poison sooner, so a rise can be missed. The amounts are given up to 400 °C, and not for the further runs. All four functionals put every checked deposition from a halide, a carbonyl or RuO4 too far uphill, by about half of its enthalpy's mean size, so a lack of growth, or etching, may be false even where they agree.", "doubt": "MoCl3 or MoCl4 or MoOCl2 leaves as fast as its vapour pressure in the model allows at 50 to 150 and 350 to 375 °C in optB88-vdW. That rate is an upper bound, and the pressure can be several powers of ten off, so any etching, onset or end of growth there is unsure. Growth counts as self-limited at 550 to 650 °C in rev-vdW-DF2, though it's unlimited at a lower temperature. Only thresholds tell the two apart, so it may still rise in step with the dose. Up to 400 °C the film is etched as MoCl4 in only some functionals (350 to 400 °C in RPBE), so that may be their error. Up to 400 °C the film is etched as MoO2Cl2 in only some functionals (325 °C in RPBE), so that may be their error. Near or below the simulated amounts of O*, DFT's layers rebuild the face or react, so their saturation is unsure, and a real face may go on reacting.", "rev-vdW-DF2": {"outcomes": {"50 to 350 °C": "no growth of Mo", "375 to 500 °C": "unlimited growth", "525 °C": "unlimited growth, with solid C favoured", "550 to 575 °C": "self-limited growth, with solid MoC favoured", "600 to 650 °C": "self-limited growth"}, "°C": [100, 150, 200, 250, 300, 350, 400], "Mo in a cycle": [0, 0, 0.0059, 0.13, 0.14, 0.14, 0.18], "Mo from the precursor alone": [0, 0, 0.0059, 0.13, 0.14, 0.14, 0.18], "at_350_°C_where_the_cycles_give_no_growth": {"left_on_each_nm2": {"O*": 8.3, "Cl*": 3.9}, "most_limiting_step": "MoOCl4* → MoOCl4(g), in the dose and purge of MoOCl3. Its barrier on the bare face is 6.07 eV. Made ten times faster both ways, it raises the growth a few cycles later from 0.14 to 1.1, the most of 14 tried that pile up no residue. Over the last 20 of 200 more cycles the mean growth is 1.1 with that haste, and 0.14 without."}}, "r²SCAN+rVV10": {"outcomes": {"50 to 125 °C": "no growth of Mo", "150 to 650 °C": "no growth of Mo, with solid MoO2 favoured"}, "°C": [100, 150, 200, 250, 300, 350, 400], "Mo in a cycle": [0, 0, 0, 0, 0, 0, 0], "Mo from the precursor alone": [0, 0, 0, 0, 0, 0, 0], "at_400_°C_where_the_cycles_give_no_growth": {"left_on_each_nm2": {"O*": 14}}}, "optB88-vdW": {"outcomes": {"50 to 525 °C": "no growth of Mo", "550 to 575 °C": "self-limited growth", "600 to 625 °C": "no growth of Mo, with solid MoO2 favoured", "650 °C": "no growth of Mo"}, "°C": [100, 150, 200, 250, 300, 350, 400], "Mo in a cycle": [0, 0, 0.0056, 0.067, 0.069, 0.081, 0.076], "Mo from the precursor alone": [0, 0.0054, 0.0056, 0.067, 0.069, 0.081, 0.076], "at_400_°C_where_the_cycles_give_no_growth": {"left_on_each_nm2": {"O*": 11, "Cl*": 2.5}, "most_limiting_step": "MoOCl4* → MoOCl4(g), in the dose and purge of MoOCl3. Its barrier on the bare face is 5.98 eV. Made ten times faster both ways, it raises the growth a few cycles later from 0.076 to 1, the most of 13 tried that pile up no residue. Over the last 20 of 200 more cycles the mean growth is 1 with that haste, and 0.076 without."}}, "RPBE": {"outcomes": {"50 to 300 °C": "no growth of Mo", "325 to 650 °C": "etching"}, "°C": [100, 150, 200, 250, 300, 350, 400], "Mo in a cycle": [0, 0, 0, 0, 0, -0.56, -2.0], "Mo from the precursor alone": [0, 0, 0, 0, 0, 0, -2.0], "at_300_°C_where_the_cycles_give_no_growth": {"left_on_each_nm2": {"O*": 14}}}, "rev-vdW-DF2, if every adsorbate crowds every other": {"50 to 350 °C": "no growth of Mo", "375 to 525 °C": "unlimited growth", "550 to 575 °C": "self-limited growth, with solid MoC favoured", "600 to 650 °C": "self-limited growth"}, "rev-vdW-DF2, if a metal atom can join or leave the film with one halogen, as at a kink": {"50 to 250 °C": "no growth of Mo", "275 °C": "unlimited growth", "300 to 325 °C": "no growth of Mo", "350 to 475 °C": "unlimited growth", "500 to 550 °C": "unlimited growth, with solid C favoured", "575 °C": "self-limited growth, with solid MoC favoured", "600 to 650 °C": "self-limited growth"}}, "one_simulated_cycle": {"about": "Cycle 19 of rev-vdW-DF2's simulation at 375 °C, on each nm². Only the largest amounts are given.", "doses": [{"dose": "MoOCl3", "gases_given_off_less_taken_up": {"MoOCl3(g)": -44000, "MoO2Cl2(g)": 22000, "MoCl4(g)": 22000, "MoOCl4(g)": 0.86, "MoOCl2(g)": 0.17, "MoCl3(g)": 0.049}, "left_after_its_purge": {"O*": 8.5, "Cl*": 4.0}}, {"dose": "chd", "gases_given_off_less_taken_up": {"chd(g)": -0.25, "C6H6(g)": 0.25, "H2(g)": 0.25}, "left_after_its_purge": {"O*": 8.5, "Cl*": 4.0}}]}, "simulated_window_up_to_400_°C": {"rev-vdW-DF2": "none", "r²SCAN+rVV10": "none", "optB88-vdW": "none", "RPBE": "none", "agreement": "No functional has one.", "rev-vdW-DF2, if every adsorbate crowds every other": "none", "rev-vdW-DF2, if the steps whose tops weren't found have no barrier": "none", "rev-vdW-DF2, if a metal atom can join or leave the film with one halogen, as at a kink": "none"}}